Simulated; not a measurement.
{"formula": "CuHgInTe3", "space_group": "Cm", "property": "Seebeck coefficient against doping and temperature", "of": {"carriers": "electrons"}, "method": {"name": "Boltzmann equation at a constant relaxation time, on HSE06's bands with spin–orbit coupling, as our own script fitted them to its levels and r²SCAN's", "program": "The DFT code and BoltzTraP2 26.3.1", "known_error": "In our tests on five undoped semimetals at 300 K, it had the wrong sign in two, and missed the measured coefficients by 8 to 79 μV/K, while it gave another, Fe₂VAl, a false gap of about 1 eV. In later tests with the DFT code on ScAs and WSi₂, whose bands overlap by over 1 eV, it had the right signs, and missed their small coefficients by up to 7 μV/K. In our tests on 16 doped crystals with gaps under 1 eV in r²SCAN, it missed 66 measured coefficients by 20 μV/K in the median, and nine in ten by under 70."}, "notes": ["BoltzTraP2 interpolated the bands from 407 k-points that symmetry leaves distinct, and misses further points near the edges by about 3 meV.", "The undoped values hang on the gap, and the coefficient above all on the assumption that electrons and holes have the same relaxation time. At 300 K they hold only for a perfect crystal, since a real one's defects can outnumber so few carriers.", "Each mass is that of one parabolic band with as many electrons and the same conductivity or Seebeck coefficient. Those are of the electrons alone, and count the undoped crystal's own among them.", "The values without an axis are for grains of all orientations side by side. In so low a symmetry the axes are the conductivity's principal ones, which are found anew at each doping and temperature.", "While one sign of carrier conducts, the coefficient depends on how the relaxation time changes with energy, and not on its length. The second set of values has scattering in proportion to the density of states, which in doped crystals missed measurements by more, nearly always falling short, and sometimes had the wrong sign.", "Doping only moves the Fermi level in the static crystal's bands, which is crude at 10²¹ per cm³. Phonon drag and polarons are left out, and whether the crystal can be so doped or so heated isn't calculated.", "The remaining notes are on the crystal's structure and ground state.", "r²SCAN+rVV10 puts Cu's and Ag's filled d levels too high, so such a compound's gap is typically 0.6 to 1.1 eV too narrow, and can close."], "caution": "Some of these results are doubtful; see the notes after them.", "values": {"net_doping_per_cm3": [1e+18, 1e+19, 1e+20, 1e+21], "seebeck_coefficient_microvolt_per_K": {"300 K": [-124, -45, null, null], "600 K": [-209, -89, null, null], "900 K": [-188, -139, null, null]}, "seebeck_coefficient_with_scattering_by_density_of_states_microvolt_per_K": {"300 K": [-68, -8, null, null], "600 K": [-136, -22, null, null], "900 K": [-152, -45, null, null]}, "seebeck_coefficient_by_axis_microvolt_per_K": {"best conducting": {"300 K": [-125, -45, null, null], "600 K": [-210, -89, null, null], "900 K": [-195, -140, null, null]}, "second": {"300 K": [-126, -44, null, null], "600 K": [-210, -88, null, null], "900 K": [-171, -133, null, null]}, "third": {"300 K": [-123, -45, null, null], "600 K": [-206, -90, null, null], "900 K": [-199, -144, null, null]}}, "conductivity_over_relaxation_time_1e18_per_ohm_m_s": {"300 K": [0.47, 2.9, null, null], "600 K": [0.41, 2.8, null, null], "900 K": [0.57, 2.5, null, null]}, "conductivity_over_relaxation_time_by_axis_1e18_per_ohm_m_s": {"best conducting": {"300 K": [0.51, 3.2, null, null], "600 K": [0.44, 3.0, null, null], "900 K": [0.62, 2.8, null, null]}, "second": {"300 K": [0.46, 2.9, null, null], "600 K": [0.4, 2.7, null, null], "900 K": [0.55, 2.4, null, null]}, "third": {"300 K": [0.45, 2.7, null, null], "600 K": [0.38, 2.6, null, null], "900 K": [0.55, 2.4, null, null]}}, "undoped_seebeck_coefficient_microvolt_per_K": {"300 K": -439, "600 K": -223, "900 K": -152}, "undoped_seebeck_coefficient_with_scattering_by_density_of_states_microvolt_per_K": {"300 K": -569, "600 K": -275, "900 K": -182}, "undoped_seebeck_coefficient_by_axis_microvolt_per_K": {"best conducting": {"300 K": -465, "600 K": -234, "900 K": -163}, "second": {"300 K": -341, "600 K": -176, "900 K": -116}, "third": {"300 K": -518, "600 K": -259, "900 K": -179}}, "undoped_conductivity_over_relaxation_time_1e18_per_ohm_m_s": {"300 K": 0.0011, "600 K": 0.082, "900 K": 0.42}, "undoped_conductivity_over_relaxation_time_by_axis_1e18_per_ohm_m_s": {"best conducting": {"300 K": 0.0012, "600 K": 0.088, "900 K": 0.45}, "second": {"300 K": 0.0011, "600 K": 0.082, "900 K": 0.42}, "third": {"300 K": 0.00099, "600 K": 0.077, "900 K": 0.4}}, "undoped_carriers_of_each_sign_per_cm3": {"300 K": 1800000000000000.0, "600 K": 1.7e+17, "900 K": 1.1e+18}, "fermi_level_above_the_conduction_band_bottom_eV": {"300 K": [0.06, 0.25, null, null], "600 K": [0.02, 0.23, null, null], "900 K": [0.0, 0.2, null, null]}, "conductivity_mass_in_electron_masses": {"300 K": [0.059, 0.096, null, null], "600 K": [0.071, 0.1, null, null], "900 K": [0.089, 0.11, null, null]}, "seebeck_mass_in_electron_masses": {"300 K": [0.047, 0.07, null, null], "600 K": [0.054, 0.073, null, null], "900 K": [0.067, 0.086, null, null]}, "highest_power_factor_over_relaxation_time_1e10_W_per_m_K2_s": {"300 K": 0.74, "600 K": 4.4, "900 K": 15}, "doping_at_that_power_factor_per_cm3": {"300 K": 8e+17, "600 K": 6e+19, "900 K": 8e+19}, "seebeck_coefficient_at_that_power_factor_microvolt_per_K": {"300 K": -136, "600 K": -69, "900 K": -116}, "with_a_coefficient_of_at_least_100_microvolt_per_K": {"highest_power_factor_over_relaxation_time_1e10_W_per_m_K2_s": {"600 K": 2.2}, "doping_at_that_power_factor_per_cm3": {"600 K": 6e+18}, "seebeck_coefficient_at_that_power_factor_microvolt_per_K": {"600 K": -108}}, "gap_of_these_bands_eV": 0.34}, "structure": {"cell": {"a": 14.804, "b": 4.451, "c": 6.318, "beta": 115.28}, "sites": [["Cu", "2a", 0, 0, 0], ["Hg", "2a", 0.3403, 0, 0.3237], ["In", "2a", 0.6626, 0, 0.6389], ["Te", "2a", 0.1544, 0, 0.9096], ["Te", "2a", 0.5006, 0, 0.2007], ["Te", "2a", 0.845, 0, 0.605]], "relaxed_in": "r²SCAN+rVV10", "starting_structure": "a calculated one, made by putting other elements into a structure from the Materials Project or the Crystallography Open Database and relaxing it with the learned potential PET-OMat"}, "ground_state": {"method": "r²SCAN+rVV10", "program": "dft", "energy_above_hull_meV_per_atom": 4, "magnetic_order": "none"}, "notes_on_the_results": {"notes": ["The bands are r²SCAN's, corrected by a fit to HSE06's own levels at 54 k-points. Near the edges the fit misses a point that is left out of it by about 12 meV, on average.", "The bands have a gap of 0.34 eV, against a gap of 0.01 eV in r²SCAN with spin–orbit coupling. HSE06 was made self-consistent on a thin k-mesh, which can widen a narrow gap by about 0.05 eV.", "Within 0.3 eV of their bottom, the conduction bands have minima at Γ (one valley).", "If the real crystal has a gap, even HSE06 may leave it too narrow or closed, since the structure was relaxed without one, which can move the bonds that set it.", "The undoped crystal's own electrons and holes change the coefficient by 10 μV/K or more up to 10¹⁸ per cm³ at 900 K, and the second set's often at heavier doping and lower temperature too. Those values hang on the gap, and on giving electrons and holes the same relaxation time.", "A null Seebeck coefficient at one doping is where the Fermi level would lie over 0.5 eV beyond the gap, which wasn't calculated.", "The highest power factor is sought among the dopings of 10¹⁷ to 10²¹ per cm³ that give the coefficient the carriers' own sign, and leave the Fermi level within 0.5 eV of the gap. At 600 and 900 K it is still rising at one of those limits. At 600 K its coefficient is under 100 μV/K in size, so the carriers' own conduction of heat would leave a poor thermoelectric."]}, "run_times": {"this_property": ["r²SCAN single point, 2 runs (6 atoms): 8 s (48 k-points) and 58 s (480 k-points) on 4 vCPUs (Intel Xeon).", "r²SCAN single point with band energies, 4 runs (6 atoms, 243 k-points): from 16 s (bands at 15 k-points) to 75 s (bands at 1,074 k-points) on 4 vCPUs, summing to 2.4 min.", "r²SCAN+SOC single point with band energies, 7 runs (6 atoms, 243 k-points): from 31 s (bands at 56 k-points) to 50 s (bands at 77 k-points) on 16 vCPUs (AMD EPYC), summing to 4.4 min.", "Gaussian-process model of a hybrid's correction to the bands, 4 runs: 1 to 2 s each on 4 vCPUs (AMD EPYC), summing to 7 s.", "HSE06+SOC single point with band energies, 3 runs (6 atoms, 30 k-points, light settings): from 2.4 min to 3.0 min (both of those: bands at 12 k-points) on 16 vCPUs (AMD EPYC), summing to 8.2 min.", "BoltzTraP2, band interpolation and Boltzmann transport (6 atoms, 8 bands, 407 irreducible k-points): 18 s on 4 vCPUs (AMD EPYC).", "BoltzTraP2, band interpolation and search for valleys (6 atoms, 8 bands, 407 irreducible k-points): 16 s on 4 vCPUs (AMD EPYC).", "Together these used 3.6 vCPU-hours."]}}